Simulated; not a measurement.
{"formula": "K2(OH)Br", "space_group": "P2_1/m", "property": "infrared spectrum", "method": {"name": "r²SCAN, from the harmonic vibrations at Γ and the Born charges", "program": "dft", "known_error": "In our tests of r²SCAN on 200 measured infrared and Raman lines of 41 crystals, half of the frequencies were within 1.6% and nine in ten within 7%, soft ones worst, but no intensity was compared with a measurement."}, "notes": ["By symmetry, the optical modes are 10Ag + 5Bg, seen in Raman spectra alone; and 4Au + 8Bu, seen in infrared spectra alone.", "Only a few kinds of bond are examined in naming a mode's motion, so it may also stretch others.", "The lines are at their harmonic, transverse frequencies. Stability away from Γ wasn't calculated. Intensities are areas, averaged over directions and for a mole of the formula as it's written. A relative one has the largest as 100, and is null where symmetry forbids the line. Brackets give the direction of the field that is absorbed. Only the main shares of the kinetic energy are given.", "Harmonic stretches of bonds to H lie several per cent above the real ones.", "The remaining notes are on the crystal's structure and ground state.", "The gap in r²SCAN is typically 20 to 30% too narrow, by our tests."], "structure": {"cell": {"a": 6.71, "b": 4.248, "c": 8.47, "beta": 108.15}, "sites": [["K", "2e", 0.205, 0.25, 0.3818], ["K", "2e", 0.2098, 0.25, 0.966], ["O", "2e", 0.8135, 0.25, 0.8281], ["H", "2e", 0.6622, 0.25, 0.7887], ["Br", "2e", 0.6784, 0.25, 0.3]], "relaxed_in": "r²SCAN", "starting_structure": "a calculated one from the Materials Project"}, "values": {"infrared_active_lines": 12, "strongest_line_cm-1": 553, "its_intensity_km_per_mol": 204, "total_intensity_km_per_mol": 817, "highest_polar_longitudinal_frequency_cm-1": 3763, "lines": [{"frequency_cm-1": 50, "symmetry": "Bg", "relative_intensity": null, "raman_active": true, "kinetic_energy": "Br 79%, K 18%"}, {"frequency_cm-1": 53, "symmetry": "Ag", "relative_intensity": null, "raman_active": true, "kinetic_energy": "Br 57%, K 32%"}, {"frequency_cm-1": 60, "symmetry": "Ag", "relative_intensity": null, "raman_active": true, "kinetic_energy": "Br 73%, K 24%"}, {"frequency_cm-1": 82, "symmetry": "Bu (⊥ b)", "relative_intensity": 0, "raman_active": false, "kinetic_energy": "K 75%, Br 16%"}, {"frequency_cm-1": 83, "symmetry": "Au (∥ b)", "relative_intensity": 15, "raman_active": false, "kinetic_energy": "Br 54%, K 38%"}, {"frequency_cm-1": 93, "symmetry": "Bg", "relative_intensity": null, "raman_active": true, "kinetic_energy": "K 67%, Br 19%"}, {"frequency_cm-1": 95, "symmetry": "Ag", "relative_intensity": null, "raman_active": true, "kinetic_energy": "K 63%, Br 34%"}, {"frequency_cm-1": 96, "symmetry": "Bu (⊥ b)", "relative_intensity": 22, "raman_active": false, "kinetic_energy": "K 60%, Br 40%"}, {"frequency_cm-1": 105, "symmetry": "Bu (⊥ b)", "relative_intensity": 17, "raman_active": false, "kinetic_energy": "Br 51%, K 44%"}, {"frequency_cm-1": 107, "symmetry": "Au (∥ b)", "relative_intensity": 0, "raman_active": false, "kinetic_energy": "K 100%"}, {"frequency_cm-1": 113, "symmetry": "Bg", "relative_intensity": null, "raman_active": true, "kinetic_energy": "K 98%"}, {"frequency_cm-1": 113, "symmetry": "Ag", "relative_intensity": null, "raman_active": true, "kinetic_energy": "K 64%, Br 32%"}, {"frequency_cm-1": 136, "symmetry": "Ag", "relative_intensity": null, "raman_active": true, "kinetic_energy": "K 97%"}, {"frequency_cm-1": 155, "symmetry": "Ag", "relative_intensity": null, "raman_active": true, "kinetic_energy": "K 86%"}, {"frequency_cm-1": 159, "symmetry": "Bu (⊥ b)", "relative_intensity": 9, "raman_active": false, "kinetic_energy": "K 92%"}, {"frequency_cm-1": 205, "symmetry": "Ag", "relative_intensity": null, "raman_active": true, "kinetic_energy": "O 72%, K 24%", "motion": "shifts OH groups"}, {"frequency_cm-1": 207, "symmetry": "Au (∥ b)", "relative_intensity": 75, "raman_active": false, "kinetic_energy": "O 81%, K 17%", "motion": "shifts OH groups"}, {"frequency_cm-1": 209, "symmetry": "Bg", "relative_intensity": null, "raman_active": true, "kinetic_energy": "O 82%, K 17%", "motion": "shifts OH groups"}, {"frequency_cm-1": 211, "symmetry": "Bu (⊥ b)", "relative_intensity": 61, "raman_active": false, "kinetic_energy": "O 79%, K 19%", "motion": "shifts OH groups"}, {"frequency_cm-1": 250, "symmetry": "Ag", "relative_intensity": null, "raman_active": true, "kinetic_energy": "O 85%", "motion": "shifts OH groups"}, {"frequency_cm-1": 255, "symmetry": "Bu (⊥ b)", "relative_intensity": 51, "raman_active": false, "kinetic_energy": "O 73%, K 21%", "motion": "shifts OH groups"}, {"frequency_cm-1": 553, "symmetry": "Au (∥ b)", "relative_intensity": 100, "raman_active": false, "kinetic_energy": "H 97%", "motion": "turns OH groups"}, {"frequency_cm-1": 557, "symmetry": "Bg", "relative_intensity": null, "raman_active": true, "kinetic_energy": "H 97%", "motion": "turns OH groups"}, {"frequency_cm-1": 586, "symmetry": "Bu (⊥ b)", "relative_intensity": 41, "raman_active": false, "kinetic_energy": "H 97%", "motion": "turns OH groups"}, {"frequency_cm-1": 594, "symmetry": "Ag", "relative_intensity": null, "raman_active": true, "kinetic_energy": "H 96%", "motion": "turns OH groups"}, {"frequency_cm-1": 3762, "symmetry": "Ag", "relative_intensity": null, "raman_active": true, "kinetic_energy": "H 94%", "motion": "stretches O–H"}, {"frequency_cm-1": 3763, "symmetry": "Bu (⊥ b)", "relative_intensity": 8, "raman_active": false, "kinetic_energy": "H 94%", "motion": "stretches O–H"}]}, "ground_state": {"method": "r²SCAN", "program": "dft", "energy_above_hull_meV_per_atom": 3, "magnetic_order": "none"}, "notes_on_the_results": {"notes": ["The Born charges, as means over directions and each element's atoms, are 1.12 for K, −1.38 for O, 0.24 for H and −1.09 for Br."]}, "run_times": {"this_property": ["r²SCAN DFPT Γ-point phonons, permittivity and Born charges with their ground state (10 atoms, 36 k-points, further k-points of its own for the field's response): 19 s on 16 vCPUs (AMD EPYC)."]}}